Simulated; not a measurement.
{"formula": "AgTaO3", "space_group": "R-3c", "property": "orbital make-up of the electronic states", "method": {"name": "r²SCAN, with Löwdin's projections of the states", "program": "our DFT code", "known_error": "In our tests on 61 crystals, our DFT code and VASP agreed within 0.05 eV on a centre and 1 point on a share nine times in ten, but another choice of orbitals often changes a share by 10 to 60% of itself, and typically moves a centre by 0.1 eV, or by 0.3 for an early metal's d and 0.7 for a metal's p."}, "notes": ["Our DFT code projects the states on free atoms' orbitals, made orthogonal by Löwdin's method, and our own script averages over energy, so counts and shares are approximate.", "A shell's centre is the mean energy of the middle 80% of its filled states, over all its element's atoms, and its marks are the means around their 10% and 90% points. Its count includes its share of the bonds, so a formally empty shell has one too.", "What a shell has below the lowest energy that is counted, as in the 2s bands of N, O and F, is left out, so its count can be short.", "Energies are from the valence-band top, and states are counted down to −12 eV. A shell may have gaps between its marks, so its centre is a mean and needn't be a level. Weight in a distant band can pull a mark far out, and the centre too.", "The shares of the highest filled and the lowest empty state are means over any states that are degenerate with them. Those within 0.3 eV can differ, since a flatter band nearby can outweigh that state.", "The rest of the states lies in shells that aren't named, such as most elements' outer s, or in no orbital, as between the atoms. Most metals' empty p shells aren't projected on, so their neighbours' counts and shares take in part of that weight.", "These states are calculated without spin–orbit coupling, which would split Ta 5d.", "The remaining notes are on the crystal's structure and ground state.", "r²SCAN puts Cu's and Ag's filled d levels too high, so such a compound's gap is typically 0.8 to 1.5 eV too narrow, and can close."], "structure": {"cell": {"a": 5.522, "c": 13.763}, "sites": [["Ag", "6a", 0, 0, 0.25], ["Ta", "6b", 0, 0, 0], ["O", "18e", 0.4421, 0, 0.25]], "relaxed_in": "r²SCAN", "starting_structure": "a calculated one from the Materials Project"}, "values": {"filled_shells": {"Ag 4d": {"electrons_per_atom": 9.9, "centre_eV": -1.25, "lower_mark_eV": -3.1, "upper_mark_eV": -0.3}, "Ta 5d": {"electrons_per_atom": 2.3, "centre_eV": -4.59, "lower_mark_eV": -6.0, "upper_mark_eV": -1.9}, "O 2p": {"electrons_per_atom": 5.0, "centre_eV": -3.14, "lower_mark_eV": -5.6, "upper_mark_eV": -0.5}}, "shares_within_0.3_eV_of_the_valence_band_top_percent": {"Ag 4d": 52, "O 2p": 46, "Ta 5d": 1, "the rest": 1}, "shares_within_0.3_eV_of_the_conduction_band_bottom_percent": {"Ta 5d": 95, "O 2p": 3, "Ag 4d": 1, "the rest": 1}, "shares_of_the_highest_filled_state_percent": {"Ag 4d": 55, "O 2p": 44, "the rest": 1}, "shares_of_the_lowest_empty_state_percent": {"Ta 5d": 100}}, "ground_state": {"method": "r²SCAN", "program": "our DFT code", "energy_above_hull_meV_per_atom": 0, "magnetic_order": "none"}, "run_times": {"this_property": ["Our DFT code, r²SCAN single point with density of states (10 atoms, 6×6×6 k-mesh, 12×12×12 k-mesh for the density of states): 7 s on 16 vCPUs (AMD EPYC)."]}}